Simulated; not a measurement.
{"formula": "ScCuGe", "space_group": "P-62m", "property": "band gap", "method": {"name": "HSE06, without phonons or spin–orbit coupling", "program": "dft", "known_error": "In our tests HSE06 closed several narrow gaps, of up to 0.3 eV, and an optical one of 0.75 eV. A zero can also be false where the real crystal has a lower symmetry."}, "values": {"band_gap_eV": 0.0}, "structure": {"cell": {"a": 6.498, "c": 3.962}, "sites": [["Sc", "3f", 0.4279, 0, 0], ["Cu", "3g", 0.7573, 0, 0.5], ["Ge", "1a", 0, 0, 0], ["Ge", "2d", "1/3", "2/3", 0.5]], "relaxed_in": "r²SCAN", "starting_structure": "a calculated one from the Materials Project"}, "ground_state": {"method": "r²SCAN", "program": "dft", "energy_above_hull_meV_per_atom": 0, "band_gap_eV": 0.0, "magnetic_order": "none"}, "notes_on_the_results": {"notes": ["The valence and conduction bands overlap, by at least 0.64 eV."]}, "run_times": {"this_property": ["HSE06 single point with band energies (9 atoms, 175 k-points, bands at 5 k-points): 90 s on 16 vCPUs (AMD EPYC)."]}}